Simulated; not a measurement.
{"fragment": "SiH2I", "formula": "SiH2I", "covered_by": "I*, 6 in the cell, or 5.7 a nm²", "face": "δ-Ni₂Si(100)", "about": "Part of a network of reactions for the thermal atomic layer deposition of Ni2Si on itself. The slab was cut from the crystal at rev-vdW-DF2's lattice (a = 5.016, b = 3.715, c = 7.040 Å), and is 6.9 Å thick, with its lowest 44% of atoms held and Ni outermost. In rev-vdW-DF2 it had the lowest surface energy, by only 1 to 3%, of 57 endings of 9 low-index faces that aren't polar, each in its smallest cell, at chemical potentials midway between those of the film's equilibria with its two neighbouring solids. In rev-vdW-DF2's tests of this slab with Cl, CO and an adatom, a finer k-mesh than the energies' moved an energy of adsorption by up to 0.007 eV (0.5%), a wider cell (where the site was the same) by 0.009 eV (0.7%), and more held layers by 0.07 eV (5.0%), where the percentages are of those energies' mean size. The film is taken to be this form of the crystal, though it may grow in another, or be amorphous.", "method": "Plane-wave PAW DFT in our DFT code. rev-vdW-DF2 made the structures and vibrations, from starts that learned potentials proposed, and r²SCAN+rVV10, optB88-vdW and RPBE are single points on those structures. optB88-vdW is close kin to rev-vdW-DF2, so their agreement shows little. RPBE has no dispersion, so it binds large fragments too weakly, to the slab and to each other. A star marks what is adsorbed. Energies are electronic, with no zero-point energy unless they say so. PET-MAD ran with D3 dispersion. The slab is Ni48Si24, with its lowest 32 atoms held, in a cell of 1.05 nm² by 22.5 Å, with a dipole correction. Its k-mesh is 2×2 shifted for structures and 3×3 for energies, which are extrapolated from a Gaussian smearing of 0.2 eV. Each energy had a search for lower electronic states. rev-vdW-DF2's also tested for a magnet, and the other methods have spin only where it found one. In a bond or a structure the slab's atoms are marked (s) and the layer's (l), and z is from the slab's highest atom under the layer alone. Atoms count as bonded within 1.22 times the sum of their covalent radii plus 0.1 Å, and hollows of different stacking aren't told apart. Wavenumbers are with the slab held still, so by the reduced mass the stretch of a bond to one of its atoms is too low, by up to about half where that atom is much the lighter. The layer is held still too, so the stretch of a heavy atom's bond to one of its light atoms can be several times too low. The layer's copies are spectators, and whatever the equation names is added to them. Every structure has that same count, which stay whole on the slab but are arranged anew, and its energy is taken against the layer alone, as its own search arranged it, which needn't be the lowest way. What is added can squeeze the spectators into the rest of a small cell, which can cost more than on a wide face at this coverage. Only a metal atom that is added, bare or in a complex, may bond to spectators, and not if one of its ligands is their like. Any other bond to one counts as another species, and so as another step. Whether such a layer would form, or last at a process's temperature, isn't tested here.", "the_layer_alone_in_rev-vdW-DF2": {"copies_by_their_bonds": {"I to 1 Ni and 1 Si": 4, "I to 2 Ni": 2}}, "known_errors": ["Against 9 binding energies of H, O and small molecules on Ru, Rh and Ir, derived from measurements, the mean absolute error was 0.33 eV (29% of the mean size) in rev-vdW-DF2, 0.49 (43%) in r²SCAN+rVV10, 0.33 (29%) in optB88-vdW and 0.29 (25%) in RPBE. In rev-vdW-DF2, all of them were too strong. RPBE's error is mostly that of NH₃ and two alkanes, which it binds too weakly or not at all. In rev-vdW-DF2, 7 differences between them of over 0.2 eV (0.61 on average) were 25% off, and 100% had the right sign. So rev-vdW-DF2 missed our pass mark (0.2 eV and 25%, with differences under 50% off and 85% right in sign). Trends between faces are barely tested. No measured case had a halogen, a precursor or a large ligand, or was on Mo or a compound.", "That check is of clean faces. Among spectators only two values were checked, water's binding among O on Ru and CO's barrier to burning among O on Rh (with 0.44 of a layer, against the measured 0.5), and the mean absolute error was 0.18 eV (20% of the mean size) in rev-vdW-DF2, 0.33 (37%) in r²SCAN+rVV10, 0.18 (21%) in optB88-vdW and 0.27 (30%) in RPBE. These are too few for a pass.", "A lower arrangement may exist. A fragment that is no step's reactant has seldom had such a start.", "Of 161 random states and tops on covered faces, a search twice as long from another seed found one lower by over 0.1 eV for 29 (18%), by 1.12 eV at most, and only a higher one for 25. It found one for 1 of the 2 that had none.", "In 14 random cases with no spin in the narrower cells, VASP's r²SCAN+rVV10 gave the saddles' heights over their two ends within 0.008 eV of this program's on average (1.0% of their mean size), and 0.04 eV at worst."], "search": "The learned potential PET-MAD relaxed 64 starts, and then 32 changes to the lowest. Some were set aside, as it bonded to a spectator (30 starts); it broke up (2 starts); two spectators came within bonding distance (1 start). Another learned potential relaxed the lowest again. DFT relaxed 5 of the proposed structures.", "reaction": "SiH4(g) + HI(g) → SiH2I* + 1.5 H2(g)", "its_energy_eV": {"covered": {"rev-vdW-DF2": -1.54, "r²SCAN+rVV10": -1.72, "optB88-vdW": -1.36, "RPBE": 0.16, "range": "1.88 eV, 157% of their mean size (0.36 eV without RPBE)", "signs": "differ, but only by RPBE's"}, "clean": {"rev-vdW-DF2": -2.98, "r²SCAN+rVV10": -3.35, "optB88-vdW": -2.78, "RPBE": -2.1}}, "rise_from_the_clean_face_eV": {"rev-vdW-DF2": 1.44, "r²SCAN+rVV10": 1.64, "optB88-vdW": 1.42, "RPBE": 2.26, "range": "0.84 eV, 50% of their mean size (0.22 eV without RPBE)", "signs": "agree"}, "in_rev-vdW-DF2": {"bonded": "Si to 2 Ni; I to 2 Ni", "bonded_on_the_clean_face": "Si to 3 Ni; H to 1 Ni; I to 1 Ni", "bonds_to_the_slab_Å": {"Si1–Ni(s)": [2.23, 2.51], "I4–Ni(s)": [2.64, 2.71]}, "own_bonds_Å": {"Si1–H2": 1.49, "Si1–H3": 1.5, "Si1–I4": 2.79}, "bader_charge_e": 0.18, "bader_charges_e": {"Si1": 1.66, "H2": -0.64, "H3": -0.61, "I4": -0.23}, "work_function_eV": {"the_layer_alone": 5.16, "with_it": 4.95}, "wavenumbers_cm-1": "53 78 96 173 183 285 463 501 616 890 2084 2149", "to_the_nearest_spectators_Å": ["H3–I(l) 2.62", "Si1–I(l) 3.48", "H3–I(l) 3.51"], "structure_Å": "Si1 0.00 0.00 1.55; H2 0.65 -0.80 2.63; H3 -0.18 1.39 2.06; I4 -2.66 -0.58 2.12; Ni(s) 0.45 0.07 -0.63; Ni(s) -1.27 -1.66 0.15; Ni(s) -3.98 0.71 0.13; I(l) -2.04 3.24 1.90; I(l) -0.28 -3.46 1.75; I(l) 1.86 4.24 1.79"}, "doubts": ["Some of these results are doubtful; see the notes after them."], "notes_on_the_results": {"doubts": ["In rev-vdW-DF2 1 of 5 starts of SiH2I* didn't stay as they were. The lowest of those became SiHI* + H*, 0.01 eV above the given state, which may be short-lived.", "SiH2I* on the clean face has a pose 0.11 eV lower in rev-vdW-DF2 that counts as broken, though its Si–I distance is only 3.35 Å, so its energy depends on where a bond is taken to end.", "In rev-vdW-DF2 1 of 6 starts of SiH2I* on the clean face didn't stay as they were. The lowest of those became SiH2* + I*, 0.11 eV below the given state, which may be short-lived."]}, "run_times": ["a search for a fragment's layers with the learned potential PET-MAD (82 atoms): 1,012 s on 16 vCPUs (AMD EPYC).", "anneals by molecular dynamics, and relaxations with a learned potential, and not DFT (78 atoms): 115 s on one shared H100.", "relaxations with a learned potential, and not DFT, 2 runs (78 to 82 atoms): 1 s each on one shared H100.", "rev-vdW-DF2 relaxation of a slab in our DFT code, 9 runs (78 to 82 atoms): 66 to 226 s each on 16 vCPUs (AMD EPYC, Intel Xeon).", "rev-vdW-DF2 single point on a slab in our DFT code, with a search for lower electronic states, 4 runs (78 to 82 atoms): 29 to 555 s each on 16 vCPUs (AMD EPYC, Intel Xeon).", "a search for a fragment's poses with the learned potential PET-MAD (76 atoms): 509 s on 16 vCPUs (Intel Xeon).", "a search for a fragment's poses among spectators with the learned potential PET-MAD (82 atoms): 397 s on 16 vCPUs (Intel Xeon).", "r²SCAN+rVV10 single point on a slab in our DFT code, with a search for lower electronic states, 2 runs (78 to 82 atoms): 155 to 210 s each on 16 vCPUs (AMD EPYC, Intel Xeon).", "optB88-vdW single point on a slab in our DFT code, with a search for lower electronic states, 2 runs (78 to 82 atoms): 72 to 122 s each on 16 vCPUs (AMD EPYC, Intel Xeon).", "RPBE single point on a slab in our DFT code, with a search for lower electronic states, 2 runs (78 to 82 atoms): 51 to 60 s each on 16 vCPUs (AMD EPYC, Intel Xeon).", "rev-vdW-DF2 force constants of an adsorbate by finite differences in our DFT code (82 atoms): 258 s on 16 vCPUs (AMD EPYC)."]}